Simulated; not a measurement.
{"formula": "W2MoMnB4", "space_group": "Pmm2", "property": "electric field gradients and quadrupole couplings", "method": {"name": "r²SCAN", "program": "dft", "known_error": "In our tests on 74 crystals, none a known magnet or with a U, 83 quadrupole couplings lay typically 10% from the measured ones, but small ones can be far off, and in four salts with nearly degenerate d orbitals Fe's Mössbauer splittings were mostly 1.6 to 3 times too large."}, "notes": ["The gradients are for atoms at rest. Vzz is the tensor's principal value of largest size. A coupling is the size of eQVzz/h, for the isotope's tabulated quadrupole moment Q (Stone, IAEA, INDC(NDS)-0833, 2021). A site's number counts its element's sites in the structure's order.", "Spin–orbit coupling is left out, which can move the gradients at and beside W. In our tests it moved some heavy elements' by next to nothing, and Bi's in Bi₂Se₃ by over half.", "We haven't compared a gradient at W1 and W2 with measurement, so the known error doesn't cover it.", "The gradients are those of the magnetic state, whose order, uneven filling of the orbitals or slight distortion can give a site a gradient or an asymmetry that the structure's symmetry forbids. Where it makes a site's atoms differ, the largest is given. An NQR line leaves out the hyperfine field of that order, which would split it.", "The remaining notes are on the crystal's structure and ground state.", "r²SCAN can give a metal moments that are too large, or that the real one lacks, and can choose the wrong order."], "caution": "Some of these results are doubtful; see the notes after them.", "structure": {"cell": {"a": 3.062, "b": 3.134, "c": 8.28}, "sites": [["W", "1a", 0, 0, 0], ["W", "1b", 0, 0.5, 0.4886], ["Mo", "1c", 0.5, 0, 0.702], ["Mn", "1d", 0.5, 0.5, 0.2097], ["B", "1a", 0, 0, 0.2774], ["B", "1b", 0, 0.5, 0.792], ["B", "1c", 0.5, 0, 0.4005], ["B", "1d", 0.5, 0.5, 0.9179]], "relaxed_in": "r²SCAN", "starting_structure": "a calculated one, made by putting other elements into a structure from the Materials Project or the Crystallography Open Database and relaxing it with the learned potential PET-OMat"}, "values": {"sites": {"W1": {"Vzz_1e21_V_per_m2": -11.4, "asymmetry": 0.41}, "W2": {"Vzz_1e21_V_per_m2": 4.09, "asymmetry": 0.71}, "Mo": {"Vzz_1e21_V_per_m2": 1.93, "asymmetry": 0.8, "isotope": "95Mo", "quadrupole_coupling_size_MHz": 1.03, "highest_NQR_line_MHz": 0.28}, "Mn": {"Vzz_1e21_V_per_m2": -1.57, "asymmetry": 0.09, "isotope": "55Mn", "quadrupole_coupling_size_MHz": 12.5, "highest_NQR_line_MHz": 3.75}, "B1": {"Vzz_1e21_V_per_m2": -0.33, "asymmetry": 0.62, "Vzz_axis": "along c", "isotope": "11B", "quadrupole_coupling_size_MHz": 0.319, "highest_NQR_line_MHz": 0.17}, "B2": {"Vzz_1e21_V_per_m2": -0.34, "asymmetry": 0.12, "Vzz_axis": "along b", "isotope": "11B", "quadrupole_coupling_size_MHz": 0.336, "highest_NQR_line_MHz": 0.168}, "B3": {"Vzz_1e21_V_per_m2": 0.26, "asymmetry": 0.95, "Vzz_axis": "along c", "isotope": "11B", "quadrupole_coupling_size_MHz": 0.26, "highest_NQR_line_MHz": 0.148}, "B4": {"Vzz_1e21_V_per_m2": 0.36, "asymmetry": 0.66, "Vzz_axis": "along c", "isotope": "11B", "quadrupole_coupling_size_MHz": 0.358, "highest_NQR_line_MHz": 0.192}}}, "ground_state": {"method": "r²SCAN", "program": "dft", "energy_above_hull_meV_per_atom": 8, "magnetic_order": "ferromagnetic"}, "notes_on_the_results": {"notes": ["By Löwdin's projections, B1's p orbital along the axis of Vzz holds 0.96 electrons, and the two across it 0.89 each on average; B2's p orbital along the axis of Vzz holds 0.92 electrons, and the two across it 0.85 each on average; B4's p orbital along the axis of Vzz holds 0.90 electrons, and the two across it 0.89 each on average. These counts move charge from anions to cations, so they compare only between sites with like neighbours, and to about 0.03 electron. In our tests an imbalance of under 0.2 electron followed the gradient poorly.", "At W1, W2, Mo and Mn, a coarser mesh of k-points may change the gradient by up to a quarter, or by 0.04 × 10²¹ V/m² where it is small.", "Where the asymmetry is near 1, Vzz's sign and axis say little."]}, "run_times": {"this_property": ["r²SCAN single point with electric field gradients, 2 runs (8 atoms, spin-polarised): 62 s (2,400 k-points) and 1.9 min (4,788 k-points) on 16 vCPUs (AMD EPYC).", "r²SCAN single point (8 atoms, 1,024 k-points, spin-polarised): 47 s on 16 vCPUs (AMD EPYC).", "Together these used 59 vCPU-minutes."]}}